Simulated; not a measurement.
{"formula": "CoSb2O3I2", "space_group": "P-1", "property": "one free layer's structure and bands, and the energy to peel it off the crystal", "method": {"name": "r²SCAN+U+rVV10 (U = 2.3 eV on Co), with HSE06 for the gap that is marked so", "program": "dft", "known_error": "Layers with moments or a Hubbard U are all but untested against measurement, and in our tests of r²SCAN+rVV10 on others its exfoliation energies lay within the wide scatter of measurements for three crystals and 35% under the one measurement for a fourth, the gaps of 11 monolayers were on average a fifth narrower than tunnelling spectra give on a substrate (which itself narrows them), and the ionisation energies of three dichalcogenides were within 0.15 eV of the usual values on a substrate, so that with the narrow gaps their affinities came out 0.4 to 0.6 eV too large, while wide-gap BN's ionisation energy was 1.5 eV too small. Those tests were all without HSE06."}, "notes": ["X lies along the layer's a, and Y along its b.", "The layer's gap and levels depend on the Hubbard U, and on the program: in our tests on three such layers, two programs' gaps differed by 0.03 to 0.5 eV.", "The layer's other figures leave out spin–orbit coupling.", "The free layer keeps the order of spins that it has within the crystal, and no other was tried.", "The layer was relaxed with about 14 Å of vacuum between its images, keeping its symmetry, and wasn't tested for distortions or unstable vibrations. Its cell is converged to about 0.3% by its stress, with any steps made between relaxations in fixed cells.", "The space group and the ground state are the bulk crystal's, as are the sizes of the errors in the later notes, though their warnings about the method hold for the layer too.", "The remaining notes are on the crystal's structure and ground state.", "In our tests on oxides, the gap in r²SCAN with a U missed measured ones by 0.5 eV on average, and was about as often too wide as too narrow.", "With spin–orbit coupling a gap in r²SCAN+U+rVV10 is usually too narrow, so it needn't be nearer the real one than the gap without.", "r²SCAN+U+rVV10 can choose the wrong magnetic order, or give one to a crystal that really has none."], "caution": "Some of these results are doubtful; see the notes after them.", "values": {"exfoliation_energy_meV_per_Å2": 15.3, "exfoliation_energy_meV_per_atom": 42, "layer_band_gap_eV": 2.63, "layer_gap_is_direct": false, "layer_least_direct_gap_eV": 2.83, "layer_valence_top_at": "X", "layer_conduction_bottom_at": "a point 0.5 of the way from Γ to Y", "layer_band_gap_hse06_eV": 3.18, "layer_band_gap_with_spin_orbit_eV": 2.48, "layer_ionisation_energy_eV": 6.32, "layer_electron_affinity_eV": 3.69, "layer_magnetic_order": "antiferromagnetic", "layer_thickness_between_outermost_nuclei_Å": 6.53, "layer_strain_when_freed_percent": {"least": -0.7, "greatest": 0.5}, "layer_spacing_in_the_crystal_Å": 8.6, "shortest_contact_between_layers_Å": 3.94}, "structure": {"free_layer": {"layer_group_in_its_standard_setting": "p2_1/m11", "cell": {"a": 5.143, "b": 8.425, "gamma": 89.98}, "columns": ["element", "x", "y", "height_Å", "moment_within_its_sphere_μB"], "atoms": [["Co", 0.9537, 0.2499, -0.041, -2.5], ["Co", 0.0463, 0.7502, 0.041, 2.5], ["Sb", 0.4425, 0.4627, -1.559, 0.0], ["Sb", 0.4425, 0.0373, -1.558, 0.0], ["Sb", 0.5575, 0.9627, 1.558, 0.0], ["Sb", 0.5575, 0.5373, 1.559, 0.0], ["O", 0.2959, 0.25, -0.95, -0.03], ["O", 0.7235, 0.4374, -0.164, -0.04], ["O", 0.7234, 0.0625, -0.163, -0.04], ["O", 0.2766, 0.9375, 0.163, 0.04], ["O", 0.2765, 0.5626, 0.164, 0.04], ["O", 0.7041, 0.75, 0.95, 0.03], ["I", 0.8135, 0.2501, -3.266, -0.01], ["I", 0.8996, 0.7501, -2.509, 0.03], ["I", 0.1004, 0.2499, 2.509, -0.03], ["I", 0.1865, 0.7498, 3.266, 0.01]], "relaxed_in": "r²SCAN+U+rVV10 (U = 2.3 eV on Co)"}, "bulk_crystal": {"cell": {"a": 5.16, "b": 8.42, "c": 8.814, "alpha": 79, "beta": 83.84, "gamma": 89.39}, "sites": [["Co", "2i", 0.0464, 0.2539, 0.4951], ["Sb", "2i", 0.4086, 0.9267, 0.6804], ["Sb", "2i", 0.413, 0.5014, 0.6813], ["O", "2i", 0.2788, 0.443, 0.4824], ["O", "2i", 0.2789, 0.7289, 0.6083], ["O", "2i", 0.2806, 0.0678, 0.4817], ["I", "2i", 0.1555, 0.8115, 0.2076], ["I", "2i", 0.2425, 0.3257, 0.1277]], "relaxed_in": "r²SCAN+U+rVV10 (U = 2.3 eV on Co)", "starting_structure": "a calculated one from the Open Quantum Materials Database"}}, "ground_state": {"method": "r²SCAN+U+rVV10", "program": "dft", "energy_above_hull_meV_per_atom": 0, "magnetic_order": "antiferromagnetic"}, "notes_on_the_results": {"notes": ["Where the edges lie is less sure than the gap, since other valleys may come close.", "In HSE06, by the DFT code, at the same positions and without spin–orbit coupling, the layer's gap is 3.18 eV. The crystal's gap in HSE06 is 3.02 eV.", "In the DFT code's r²SCAN+U+rVV10, the layer's gap is 2.48 eV with spin–orbit coupling and 2.63 eV without. The run with the coupling was started with the spins along the layer's normal.", "Another pattern of opposed spins may be lower in the crystal.", "Its electrons with a Hubbard U keep the orbitals that they fill in the crystal.", "The shortest contact between the crystal's layers is Sb–I, which may be partly a chemical bond, unlike those in the van der Waals crystals of our tests.", "The remaining notes are on the crystal's structure and ground state.", "The lowest calculated mixture of competing phases rests on the fitted energy of Co, with which that metal's compounds are usually off by 0.1 eV for each of its atoms, and seldom by over 0.3. Alloys and other metal-rich compounds of Co are left out in r²SCAN+U+rVV10, and one of them might lower the mixture."]}, "run_times": {"this_property": ["r²SCAN+U+rVV10 single point, 10 runs (16 atoms, spin-polarised): from 12 s (15 k-points, cell with vacuum) to 57 s (60 k-points) on 16 vCPUs, summing to 6.5 min.", "r²SCAN+U+rVV10 relaxation in a fixed cell, 5 runs (16 atoms, 15 k-points, spin-polarised, cell with vacuum): from 20 s (5 steps) to 74 s (6 steps) on 16 vCPUs, summing to 4.5 min.", "r²SCAN+U+rVV10 single point with band energies, 5 runs (16 atoms, spin-polarised, cell with vacuum): from 56 s (8 k-points, bands at 14 k-points) to 1.9 min (15 k-points, bands at 44 k-points) on 16 vCPUs, summing to 7.2 min.", "HSE06 single point with band energies (16 atoms, 8 k-points, bands at 4 k-points, spin-polarised, cell with vacuum): 1.8 min on 32 vCPUs (Intel Xeon).", "HSE06 single point with band energies (16 atoms, 24 k-points, bands at 6 k-points, spin-polarised): 2.4 min on 16 vCPUs (Intel Xeon).", "r²SCAN+U+rVV10+SOC single point with band energies, 2 runs (16 atoms, 8 k-points, cell with vacuum): 33 s (bands at 14 k-points) and 75 s (with a search for the band edges over many further k-points) on 16 vCPUs.", "Together these used 6.9 vCPU-hours."]}}